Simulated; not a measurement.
{"formula": "Sr2MgRh3As4", "space_group": "P-4m2", "property": "relaxed structure and formation energy", "method": {"name": "r²SCAN", "program": "dft", "known_error": "On compounds other than oxides and halides in our tests, it missed measured formation enthalpies by 0.06 eV per atom and volumes by 1.6% on average. Its competing phases and elements may have used any of our builds. Put on one zero, their energies agreed within 0.13 meV per atom in nine of ten, but about one magnetic run in fifty ended in another state."}, "notes": ["A learned potential took the relaxation's first steps, and DFT finished it. No distortion of lower symmetry was looked for, except any that an order of spins or orbitals brings, so the crystal may be unstable against one.", "The hull is built from a list of measured and predicted phases of these elements, in the same method. Most of those were relaxed by a learned potential and then loosely by DFT, which in a few left the potential's cell as it was.", "In our tests the cohesive energies of 22 transition metals missed by 0.4 eV per atom on average, and a compound carries its elements' errors in proportion.", "The states at the Fermi level are averaged over about 0.1 eV.", "A label such as Rh1 counts that element's sites, in the structure's order.", "Our list of phases has no other structure of this formula, so none was compared."], "structure": {"cell": {"a": 4.371, "c": 10.283}, "sites": [["Sr", "2g", 0, 0.5, 0.2616], ["Mg", "1a", 0, 0, 0], ["Rh", "1b", 0.5, 0.5, 0], ["Rh", "2g", 0, 0.5, 0.6093], ["As", "1c", 0.5, 0.5, 0.5], ["As", "1d", 0, 0, 0.5], ["As", "2g", 0, 0.5, 0.8556]], "relaxed_in": "r²SCAN", "before_relaxation": {"source": "a calculated one from the Alexandria database", "space_group": "P-4m2", "cell": {"a": 4.373, "c": 10.501}, "sites": [["Sr", "2g", 0, 0.5, 0.2594], ["Mg", "1a", 0, 0, 0], ["Rh", "1b", 0.5, 0.5, 0], ["Rh", "2g", 0, 0.5, 0.6143], ["As", "1c", 0.5, 0.5, 0.5], ["As", "1d", 0, 0, 0.5], ["As", "2g", 0, 0.5, 0.8547]]}}, "values": {"formation_energy_eV_per_atom": -0.845, "energy_above_hull_meV_per_atom": 112, "cohesive_energy_eV_per_atom": 4.16, "band_gap_eV": 0.0, "states_at_fermi_level_per_eV_per_atom": 0.47, "unenhanced_sommerfeld_coefficient_mJ_per_K2_per_mol_of_atoms": 1.11, "density_g_per_cm3": 6.83, "volume_Å3_per_atom": 19.65, "magnetic_order": "none", "dimensions_of_bonding": 3, "is_polar": false, "nearest_neighbours_Å": {"Rh–As": 2.46, "Mg–As": 2.64, "Sr–As": 3.28}, "neighbours": {"Sr": "8 As (4 at 3.28 and 4 at 3.32 Å)", "Mg": "4 As at 2.64 Å and 4 Rh at 3.09 Å [MgAs₄ tetrahedron]", "Rh1": "4 As at 2.64 Å and 4 Mg at 3.09 Å [RhAs₄ tetrahedron]", "Rh2": "5 As (4 at 2.46 and 1 at 2.53 Å) [distorted RhAs₅ square pyramid]", "As1 and As2": "4 Rh at 2.46 Å and 4 Sr at 3.28 Å", "As3": "3 Rh (1 at 2.53 and 2 at 2.64 Å), 2 Mg at 2.64 Å and 4 Sr at 3.32 Å"}, "shortest_distances_of_other_pairs_Å": {"Sr–Rh": 3.36, "Sr–Mg": 3.47, "Rh–Rh": 3.82}, "lowest_mixture_of_other_formulas": [{"formula": "SrRh2As2", "space_group": "I4/mmm", "share_of_atoms": 0.75, "formation_energy_eV_per_atom": -0.89, "structure_is_from": "the Materials Project"}, {"formula": "SrMg2As2", "space_group": "P-3m1", "share_of_atoms": 0.25, "formation_energy_eV_per_atom": -1.161, "structure_is_from": "the Materials Project"}], "energy_above_that_mixture_meV_per_atom": 112}, "notes_on_the_results": {"notes": ["Through its 8 As, Sr shares faces with 4 Sr and 5 Rh, edges with 4 Sr, 2 Mg and 2 Rh, and corners with 4 Sr, 4 Mg and 8 Rh. Through its 4 As, Mg shares edges with 4 Sr and 4 Rh, and corners with 8 Sr, 4 Mg (Mg–As–Mg 112°) and 4 Rh. Through its 4 As, Rh1 shares edges with 4 Sr and 4 Mg, and corners with 8 Sr and 8 Rh (Rh–As–Rh 112 to 124°). Through its 5 As, Rh2 shares faces with 5 Sr, edges with 4 Rh, and corners with 4 Sr, 2 Mg and 6 Rh (Rh–As–Rh 124 to 126°).", "The formation energy is relative to fcc Sr (ferromagnetic in r²SCAN, unlike the real metal; the moments lower that metal by about 8 meV per Sr atom), hcp Mg, fcc Rh and black As (not its usual form).", "No lower state came from starting with parallel or opposed spins."]}, "run_times": {"relaxation_and_ground_state": ["The learned potential PET-MAD, first guess at the structure, which DFT may not use (10 atoms): 16 s on 4 vCPUs (AMD EPYC).", "r²SCAN single point, 9 runs (10 atoms): from 13 s (200 k-points, light settings) to 33 s (432 k-points) on 4 vCPUs (AMD EPYC), summing to 3.0 min.", "r²SCAN single point, 3 runs (20 atoms, spin-polarised, light settings): from 20 s (98 k-points) to 29 s (128 k-points) on 16 vCPUs (AMD EPYC), summing to 72 s.", "r²SCAN relaxation (10 atoms, 196 k-points, 4 steps): 29 s on 4 vCPUs (AMD EPYC).", "r²SCAN single point with band energies (10 atoms, 256 k-points, bands at 115 k-points): 15 s on 16 vCPUs (AMD EPYC).", "Together these used 38 vCPU-minutes."]}}